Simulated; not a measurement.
{"formula": "C20H18B2N2O12", "space_group": "P-1", "property": "refractive index and optical absorption", "method": {"name": "r²SCAN+rVV10 by independent particles, moved to HSE06's gap, without excitons, local fields, phonons or spin–orbit coupling", "program": "dft", "known_error": "In our tests on three crystals of molecules or rare-gas atoms the refractive index was 6 to 9% too high, partly because their relaxed cells are denser than the measured ones."}, "notes": ["Local fields, which are strong in a molecule or a molecular ion, would lower the index most along its bonds, and can halve the birefringence, though they hardly changed a carbonate's.", "The onsets rest on HSE06's gap, which is too narrow in such crystals, and leave out excitons, which lower a real edge and so take back much of that error, or reverse it. In our two tests, that gap lay 0.3 and 0.4 eV above the measured edge of absorption.", "Coordinates of k are in the reciprocal axes of the conventional cell.", "The remaining notes are on the crystal's structure and ground state.", "In a crystal of molecules, the gap in r²SCAN+rVV10 was typically 35 to 45% narrower than by G₀W₀ in our tests."], "values": {"refractive_index_at_long_wavelengths": 1.75, "electronic_permittivity": 3.07, "refractive_index_at_589_nm": 1.8, "refractive_index_at_589_nm_by_polarisation": {"at 47° from b": 1.48, "at 22° from c": 1.93, "another way at 47° from b": 1.95}, "birefringence_at_long_wavelengths": 0.427, "birefringence_at_589_nm": 0.474, "abbe_number": 23, "onset_of_direct_absorption_at_1_per_μm_eV": 4.26, "onset_above_band_gap_eV": 0.13, "onset_of_direct_absorption_at_10_per_μm_eV": 4.33, "direct_absorption_at_589_nm_per_μm": 0, "efficiency_of_an_ideal_solar_cell_0.5_μm_thick_by_direct_absorption_percent": 0.0}, "structure": {"cell": {"a": 6.246, "b": 8.883, "c": 9.462, "alpha": 82.11, "beta": 71.45, "gamma": 88.92}, "sites": [["C", "2i", 0.0066, 0.0622, 0.1293], ["C", "2i", 0.029, 0.381, 0.7186], ["C", "2i", 0.0355, 0.1048, 0.2718], ["C", "2i", 0.0353, 0.3005, 0.6018], ["C", "2i", 0.1635, 0.959, 0.0621], ["C", "2i", 0.1633, 0.8937, 0.9365], ["C", "2i", 0.2002, 0.3551, 0.7839], ["C", "2i", 0.3464, 0.7786, 0.8919], ["C", "2i", 0.369, 0.2525, 0.7324], ["C", "2i", 0.3655, 0.1773, 0.6153], ["H", "2i", 0.0888, 0.6883, 0.4564], ["H", "2i", 0.1995, 0.4156, 0.876], ["H", "2i", 0.1989, 0.1462, 0.4634], ["H", "2i", 0.244, 0.7757, 0.6986], ["H", "2i", 0.2935, 0.9258, 0.1119], ["H", "2i", 0.3138, 0.3678, 0.0816], ["H", "2i", 0.4285, 0.4115, 0.2792], ["H", "2i", 0.5012, 0.2319, 0.783], ["H", "2i", 0.4926, 0.0975, 0.5685], ["B", "2i", 0.1673, 0.5045, 0.2292], ["O", "2i", 0.1214, 0.8214, 0.6414], ["O", "2i", 0.1779, 0.4304, 0.1111], ["O", "2i", 0.202, 0.062, 0.3086], ["O", "2i", 0.3104, 0.4858, 0.312], ["O", "2i", 0.3792, 0.725, 0.7676], ["O", "2i", 0.4579, 0.7403, 0.9775], ["N", "2i", 0.1993, 0.2024, 0.5537]], "relaxed_in": "r²SCAN+rVV10", "starting_structure": "a measured one from the Crystallography Open Database"}, "ground_state": {"method": "r²SCAN+rVV10", "program": "dft", "energy_above_hull_meV_per_atom": 205, "magnetic_order": "none"}, "notes_on_the_results": {"notes": ["Every transition is moved up by 0.99 eV, which makes the least direct gap 4.16 eV, as in HSE06. The band gap in HSE06 is 4.13 eV, and without phonons nothing is absorbed between the two.", "The transition across r²SCAN+rVV10's least direct gap, at the zone-boundary point k = (0.5, 0.5, 0.5), is forbidden or nearly so: its Kane energy 2|p|²/m is under 0.01 eV. The first transition at that point whose mean Kane energy is 1 eV or more lies 1.58 eV higher.", "Some polarisation reaches 1 per μm at 4.24 eV, and at 4.87 eV all of them do, a spread of 0.63 eV. The first polarisation lies at 41° from b and the last at 46° from b, 88° apart.", "Up to 11 eV, the mean ε₂, smoothed by 0.1 eV, has 5 peaks, of which the lowest in energy and the most prominent are 2.1 at 4.8 eV, 3.9 at 6.3 eV, 1.3 at 8.4 eV and 1.1 at 9.5 eV."]}, "run_times": {"this_property": ["HSE06 single point with band energies (54 atoms, 12 k-points, bands at 7 k-points): 27 s on 16 vCPUs (AMD EPYC).", "r²SCAN+rVV10 single point with independent-particle optics (54 atoms, 45 k-points, 217 bands, k·p interpolation between the k-points): 57 s on 16 vCPUs (AMD EPYC).", "r²SCAN+rVV10 single point with independent-particle optics (54 atoms, 45 k-points, 1 k-point for the optics, 74 empty bands): 33 s on 16 vCPUs (AMD EPYC).", "Together these used 31 vCPU-minutes."]}}